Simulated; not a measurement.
{"material": "amorphous SiO₂/largely crystalline HfO₂ with an oxide layer of 75% Ti and 25% Ce", "family": "dipole layers between amorphous silica and largely crystalline hafnia", "design": {"dopant": "Ti", "codopant": "Ce", "share": 25}, "added_cations_1e14_per_cm2": {"Ce": 1.81, "Ti": 5.44}, "method": "Learned potentials made this structure. NEP89 quenched the two films, and PET-MAD relaxed them, and then, with every mass set to 25 u, melted the middle of the stack at 5000 K, held it at 3200 K for 4.5 ps, cooled it to 1400 K in 9 ps and then to 100 K, and relaxed it. r²SCAN at 500 eV (PAW, Γ point, dipole correction) then relaxed it for up to 12 steps, towards 0.12 eV/Å. Atoms tagged 0 stayed where the potentials put them, and those tagged 2 moved as one body. The undoped stacks' and crystalline oxides' values were calculated beforehand in the DFT code, with the same PAW files. A threshold shift is the vacuum step of a blank, which is the same stack with a layer of HfO₂, less this stack's.", "check_against_measurements": "This method missed its check: for six elements, differences between mean shifts were 0.32 V off, where 0.25 was allowed and predicting no change gives 0.44. That supports a large change's direction, and not its size. The other quantities are unchecked. No measured shift was compared for Ce. Measured with Ti alone, in other stacks: about +0.25 V for 1 nm of its oxide (Maeng et al., Applied Physics Letters 96, 082905, 2010).", "limits": "There is no silicon channel, gate metal or fixed charge, and the layer was put at the interface by hand. The potentials have no explicit long-range electrostatics. PET-MAD's energies favour large dipoles more than r²SCAN's do, so it probably exaggerates differences between layers. The slab's free faces can set its gap. The melt's height is fixed by an assumed volume for each oxide, which the added thickness mostly repeats.", "note": "This is one small glass. Its step scatters from glass to glass by 0.6 to 1.2 V, depending on the layer, so only the mean of many is a prediction. A state's shares are as the DFT code divides it among the atoms, and another division would give other shares.", "zero_of_the_shifts": "The blank only adds HfO₂ to HfO₂, which should shift nothing, yet its vacuum step lies 0.26 ± 0.05 V from that of the stack with no layer, for an unknown cause. So the zero of these shifts is unsure by about that much, and those from the blank were mostly more negative than the measured ones.", "threshold_shift_of_all_cells_V": {"mean": -0.278, "standard_error": 0.061, "cells": 122, "mean_from_the_stack_with_no_layer": -0.015}, "r2SCAN": {"vacuum_step_hafnia_less_silica_eV": 0.483, "slab_gap_eV": 0.789, "highest_filled_state_shares": {"Si": 0.0, "O": 0.95, "Hf": 0.05, "Ti": 0.0, "Ce": 0.0}, "lowest_empty_state_shares": {"Si": 0.0, "O": 0.03, "Hf": 0.0, "Ti": 0.0, "Ce": 0.96}, "threshold_shift_V": -2.884, "largest_force_left_eV_per_angstrom": 0.265, "dopants": {"Ce": {"effective_coordination_number": 5.1, "oxygen_bond_angstrom": 2.253, "share_of_its_oxygens_on_Si": 0.18, "share_of_its_oxygens_on_Hf": 0.82}, "Ti": {"effective_coordination_number": 4.96, "oxygen_bond_angstrom": 1.92, "share_of_its_oxygens_on_Si": 0.22, "share_of_its_oxygens_on_Hf": 0.7}}, "Si_O_Si_bridges": 44, "oxygens_on_one_Si": 8, "O_O_bonds": 0}, "structure_from_the_learned_potentials": {"cell_angstrom": [10.5, 10.5, 29.0], "elements": "Si O O O O O Si Si Si O O Si O O O O Si O Si O O Si Si O O O Si O O Si O O Si Si O Si O Si O O Si Si Si O O O O O Si O O O O O O O O O Si O O O Si O Si O Si O O O Si O Hf Hf Hf O O O O O O O O O O O O Hf Hf Hf O O Hf Hf Hf O Hf Hf O Hf Hf O O O O O Hf O O O Hf Hf O Hf O O O Hf O Hf O O O O O O O O Hf O O O O O O Hf Hf Hf O Hf O O O O O Ti O O O Ti O Ti O O O Ce Ce Ti O O O O O Ti O Ti O O", "tags": "111000101110100101011000000101000111100011001001010100101011011010010101222211222112211111121122212121211122111121112212211112222212212122211122111111111111111111111111", "positions_angstrom": [[9.594, 5.182, 11.35], [9.12, 5.065, 9.824], [3.925, 10.268, 9.396], [1.648, 9.165, 5.701], [3.771, 7.743, 5.323], [7.476, 1.032, 5.964], [1.13, 2.413, 13.465], [8.667, 5.42, 8.377], [7.269, 6.482, 12.672], [0.175, 3.153, 14.54], [6.454, 3.524, 10.862], [5.131, 8.196, 6.11], [0.878, 9.195, 12.492], [7.151, 5.95, 8.258], [3.136, 3.356, 7.267], [5.91, 7.092, 11.881], [9.757, 3.975, 6.355], [6.732, 4.974, 13.009], [4.71, 3.02, 7.239], [5.191, 7.879, 15.11], [1.81, 4.243, 9.52], [0.182, 9.459, 6.317], [2.316, 7.725, 6.02], [6.136, 0.165, 7.987], [9.752, 8.157, 5.98], [8.655, 4.036, 7.544], [6.038, 0.501, 6.427], [2.363, 0.509, 11.373], [9.465, 2.635, 5.55], [2.147, 4.407, 11.238], [4.958, 1.707, 6.301], [1.26, 6.576, 5.6], [10.224, 6.617, 6.165], [3.864, 0.216, 11.01], [7.525, 7.396, 13.93], [4.989, 2.985, 10.41], [8.666, 6.442, 11.865], [5.891, 5.716, 7.269], [1.317, 1.88, 8.568], [0.708, 3.971, 7.072], [5.301, 9.684, 8.861], [7.302, 3.61, 12.258], [0.189, 0.71, 8.727], [9.818, 6.382, 7.736], [2.821, 7.93, 13.974], [0.458, 9.828, 7.893], [9.933, 0.17, 5.601], [4.824, 1.488, 11.093], [9.016, 1.282, 6.318], [2.907, 5.371, 12.542], [6.062, 6.858, 6.095], [0.033, 0.264, 10.295], [9.345, 1.273, 7.938], [4.539, 5.926, 8.16], [3.889, 7.567, 10.022], [2.402, 7.455, 7.63], [9.032, 3.601, 17.728], [9.585, 5.311, 5.427], [0.828, 0.136, 11.731], [0.675, 5.339, 11.466], [4.741, 8.423, 7.681], [4.427, 9.398, 11.802], [1.355, 8.656, 13.96], [5.104, 2.772, 8.783], [5.094, 8.144, 11.025], [5.697, 9.625, 5.604], [1.774, 3.389, 8.137], [0.289, 1.14, 12.861], [5.662, 4.224, 6.669], [7.528, 3.309, 15.435], [3.788, 7.325, 8.437], [6.126, 8.822, 9.911], [4.141, 4.609, 23.237], [7.641, 9.862, 23.255], [5.89, 1.945, 22.14], [7.641, 0.83, 21.863], [1.141, 0.142, 19.0], [5.442, 5.002, 15.92], [5.892, 8.567, 23.624], [4.142, 3.356, 21.652], [7.644, 8.611, 21.67], [9.36, 5.852, 16.287], [7.758, 6.863, 18.15], [5.888, 5.756, 23.669], [5.887, 0.51, 23.676], [2.474, 2.376, 19.915], [5.882, 2.292, 20.041], [3.478, 8.7, 15.951], [0.629, 2.22, 18.978], [3.987, 8.625, 19.504], [5.757, 7.507, 19.946], [4.141, 0.829, 21.855], [9.519, 5.517, 18.379], [2.197, 5.344, 17.467], [4.14, 9.863, 23.252], [0.64, 0.83, 21.856], [0.64, 4.61, 23.242], [7.746, 3.094, 19.409], [4.143, 8.608, 21.668], [5.375, 0.526, 17.747], [7.639, 4.609, 23.24], [0.834, 4.271, 18.497], [2.391, 0.513, 23.673], [4.483, 2.469, 17.658], [6.412, 10.295, 16.086], [10.055, 1.252, 17.298], [2.392, 7.199, 22.149], [9.387, 3.317, 23.615], [9.397, 2.006, 19.983], [8.544, 0.94, 15.298], [4.199, 3.295, 19.505], [0.577, 8.57, 19.182], [9.394, 8.569, 23.625], [7.746, 8.319, 19.59], [7.12, 1.771, 17.657], [9.212, 9.616, 19.124], [7.641, 6.084, 21.857], [9.39, 1.948, 22.144], [4.279, 0.002, 19.308], [9.392, 7.2, 22.15], [2.392, 5.758, 23.67], [2.35, 8.929, 17.761], [9.573, 7.273, 19.969], [7.057, 2.252, 13.057], [0.604, 6.865, 17.798], [2.392, 3.317, 23.608], [0.636, 3.357, 21.658], [9.392, 0.512, 23.677], [2.391, 1.946, 22.138], [7.64, 3.357, 21.655], [6.283, 4.28, 18.294], [9.39, 5.757, 23.67], [0.642, 6.082, 21.856], [2.301, 7.642, 20.018], [0.641, 8.608, 21.668], [8.465, 10.347, 17.239], [0.641, 9.864, 23.251], [5.891, 7.2, 22.148], [5.89, 3.315, 23.609], [9.354, 2.699, 15.941], [3.067, 6.697, 16.26], [8.268, 8.609, 16.063], [4.142, 6.082, 21.851], [2.391, 8.57, 23.622], [1.639, 3.129, 12.122], [6.826, 1.21, 14.536], [3.723, 5.139, 18.713], [0.225, 7.637, 14.525], [5.227, 2.142, 15.322], [9.854, 7.536, 16.1], [3.792, 3.916, 10.867], [3.25, 2.212, 15.916], [6.878, 9.795, 18.531], [2.469, 1.935, 14.304], [8.545, 4.798, 19.869], [3.813, 5.783, 14.27], [5.719, 6.336, 17.644], [6.756, 8.803, 14.847], [4.777, 8.317, 17.629], [8.899, 3.862, 12.046], [10.416, 9.219, 17.069], [2.803, 4.103, 15.974], [3.692, 0.23, 16.443], [6.117, 3.358, 16.546], [1.844, 1.886, 17.111], [1.421, 10.488, 17.13], [6.634, 10.143, 13.614], [1.695, 9.724, 15.182]]}, "structure_after_r2SCAN": {"cell_angstrom": [10.5, 10.5, 29.0], "elements": "Si O O O O O Si Si Si O O Si O O O O Si O Si O O Si Si O O O Si O O Si O O Si Si O Si O Si O O Si Si Si O O O O O Si O O O O O O O O O Si O O O Si O Si O Si O O O Si O Hf Hf Hf O O O O O O O O O O O O Hf Hf Hf O O Hf Hf Hf O Hf Hf O Hf Hf O O O O O Hf O O O Hf Hf O Hf O O O Hf O Hf O O O O O O O O Hf O O O O O O Hf Hf Hf O Hf O O O O O Ti O O O Ti O Ti O O O Ce Ce Ti O O O O O Ti O Ti O O", "tags": "111000101110100101011000000101000111100011001001010100101011011010010101222211222112211111121122212121211122111121112212211112222212212122211122111111111111111111111111", "positions_angstrom": [[9.504, 5.222, 11.371], [9.074, 5.099, 9.835], [3.876, 10.286, 9.362], [1.648, 9.165, 5.701], [3.771, 7.743, 5.323], [7.476, 1.032, 5.964], [0.891, 2.441, 13.371], [8.667, 5.42, 8.377], [7.179, 6.516, 12.711], [-0.081, 3.203, 14.412], [6.32, 3.672, 10.82], [5.131, 8.196, 6.11], [0.826, 9.154, 12.321], [7.151, 5.95, 8.258], [3.136, 3.356, 7.267], [5.837, 7.127, 11.9], [9.757, 3.975, 6.355], [6.645, 5.003, 13.016], [4.71, 3.02, 7.239], [4.953, 7.984, 14.904], [1.723, 4.304, 9.475], [0.182, 9.459, 6.317], [2.316, 7.725, 6.02], [6.136, 0.165, 7.987], [9.752, 8.157, 5.98], [8.655, 4.036, 7.544], [6.038, 0.501, 6.427], [2.291, 0.555, 11.331], [9.465, 2.635, 5.55], [2.012, 4.385, 11.195], [4.958, 1.707, 6.301], [1.26, 6.576, 5.6], [10.224, 6.617, 6.165], [3.793, 0.246, 10.984], [7.416, 7.431, 13.972], [4.914, 2.99, 10.398], [8.571, 6.472, 11.887], [5.891, 5.716, 7.269], [1.317, 1.88, 8.568], [0.708, 3.971, 7.072], [5.273, 9.716, 8.872], [7.184, 3.661, 12.209], [0.189, 0.71, 8.727], [9.818, 6.382, 7.736], [2.573, 7.759, 13.888], [0.458, 9.828, 7.893], [9.933, 0.17, 5.601], [4.798, 1.481, 11.059], [9.016, 1.282, 6.318], [2.814, 5.27, 12.486], [6.062, 6.858, 6.095], [-0.037, 0.28, 10.264], [9.345, 1.273, 7.938], [4.539, 5.926, 8.16], [3.861, 7.572, 10.016], [2.402, 7.455, 7.63], [8.073, 3.994, 17.392], [9.585, 5.311, 5.427], [0.76, 0.141, 11.684], [0.587, 5.392, 11.452], [4.741, 8.423, 7.681], [4.328, 9.423, 11.785], [1.172, 8.591, 13.805], [5.104, 2.772, 8.783], [5.035, 8.175, 11.039], [5.697, 9.625, 5.604], [1.774, 3.389, 8.137], [0.148, 1.086, 12.824], [5.662, 4.224, 6.669], [7.192, 3.266, 15.149], [3.788, 7.325, 8.437], [6.077, 8.851, 9.93], [3.75, 4.703, 23.047], [7.25, 9.955, 23.065], [5.5, 2.038, 21.95], [7.25, 0.923, 21.673], [0.817, 0.21, 18.805], [5.254, 5.09, 15.877], [5.501, 8.661, 23.434], [3.751, 3.45, 21.462], [7.254, 8.705, 21.48], [9.092, 5.981, 16.031], [7.314, 6.921, 17.999], [5.498, 5.85, 23.48], [5.496, 0.604, 23.486], [2.121, 2.482, 19.732], [5.519, 2.3, 19.87], [3.282, 8.723, 15.788], [0.298, 2.241, 18.877], [3.608, 8.765, 19.341], [5.371, 7.61, 19.764], [3.75, 0.922, 21.665], [9.044, 5.678, 18.189], [1.74, 5.383, 17.252], [3.749, 9.957, 23.062], [0.249, 0.924, 21.666], [0.25, 4.704, 23.053], [7.364, 3.218, 19.296], [3.752, 8.702, 21.479], [5.056, 0.588, 17.617], [7.248, 4.702, 23.051], [0.236, 4.194, 17.957], [2.0, 0.607, 23.483], [4.174, 2.558, 17.476], [6.147, 10.434, 15.932], [9.587, 1.607, 17.274], [2.001, 7.293, 21.96], [8.996, 3.411, 23.426], [9.001, 2.098, 19.791], [8.341, 1.095, 15.206], [3.874, 3.374, 19.341], [0.23, 8.654, 19.01], [9.003, 8.663, 23.436], [7.375, 8.429, 19.403], [6.76, 1.882, 17.538], [8.898, 9.681, 18.914], [7.25, 6.178, 21.667], [8.999, 2.041, 21.954], [3.882, 0.131, 19.132], [9.001, 7.294, 21.961], [2.002, 5.851, 23.48], [2.095, 8.977, 17.615], [9.183, 7.369, 19.753], [6.875, 2.24, 12.855], [0.242, 6.96, 17.62], [2.001, 3.411, 23.418], [0.245, 3.451, 21.468], [9.001, 0.606, 23.487], [2.0, 2.04, 21.949], [7.249, 3.451, 21.465], [5.724, 4.381, 18.402], [9.0, 5.851, 23.48], [0.251, 6.176, 21.666], [1.931, 7.743, 19.838], [0.25, 8.701, 21.479], [8.177, 10.547, 17.13], [0.25, 9.958, 23.061], [5.5, 7.293, 21.959], [5.499, 3.409, 23.42], [9.046, 2.943, 15.848], [2.926, 6.737, 16.265], [7.994, 8.767, 16.023], [3.751, 6.176, 21.662], [2.0, 8.663, 23.433], [1.367, 3.107, 11.984], [6.631, 1.337, 14.436], [3.161, 5.162, 18.562], [-0.052, 7.689, 14.327], [4.978, 2.265, 15.209], [9.537, 7.664, 15.887], [3.626, 3.799, 10.815], [3.019, 2.242, 15.79], [6.575, 9.966, 18.423], [2.267, 2.017, 14.161], [8.412, 4.813, 19.766], [3.638, 5.736, 14.262], [5.226, 6.378, 17.654], [6.545, 8.903, 14.746], [4.537, 8.506, 17.48], [8.787, 3.89, 12.016], [10.183, 9.432, 16.829], [2.517, 4.233, 15.762], [3.403, 0.292, 16.265], [5.946, 3.426, 16.497], [1.554, 1.898, 16.928], [1.243, 10.508, 16.955], [6.552, 10.195, 13.502], [1.546, 9.694, 14.971]]}, "run_times": ["melt and quench of 2 cells with the learned potential PET-MAD, 64 runs (168 atoms): 2,931 to 5,860 s each on 4 vCPUs (AMD EPYC).", "r²SCAN relaxation, 128 runs (168 atoms): 215 to 11,271 s each on 16 vCPUs (AMD EPYC, Intel Xeon).", "HSE06 single point, 4 runs (168 atoms): 455 to 694 s each on 16 vCPUs (AMD EPYC)."]}